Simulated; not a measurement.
{"material": "amorphous Sn₆₄Ga₃₆ oxide", "nominal_atomic_percent": {"Ga": 12.77, "O": 64.54, "Sn": 22.7}, "how_its_cells_were_made": "The learned potential PET-MAD-S 1.6 cooled 6 melts of about 100 atoms (starting temperature 3100 to 3600 K) at 69 to 79 K/ps, with its pressure corrected to DFT's, to 45% of their starting temperature, and then to 300 K in a few ps. VASP, in r²SCAN+rVV10 without spin, then relaxed each glass's atoms and volume at 0 K. Springs kept the hot anions from pairing. So fast a quench leaves more disorder than a real glass has, and the composition may really crystallise or unmix.", "cell": "Number 2 of 6. One cell's values scatter about the glass's.", "atoms_in_the_cell": {"Ga": 12, "O": 62, "Sn": 22}, "structure": {"method": "A learned potential's quench, last relaxed in r²SCAN+rVV10 by our DFT code.", "cubic_cell_side_angstrom": 10.636, "positions_angstrom": {"Ga": [[0.08, 9.89, 9.57], [4.31, 1.06, 7.43], [0.77, 3.66, 6.29], [7.24, 10.16, 2.71], [3.99, 9.82, 2.49], [8.41, 2.58, 2.01], [8.75, 4.59, 4.04], [2.56, 5.23, 3.95], [3.37, 6.87, 1.02], [9.88, 1.73, 4.64], [0.16, 0.81, 7.15], [4.97, 8.51, 7.29]], "O": [[10.35, 6.79, 2.37], [4.39, 5.13, 4.35], [10.23, 4.67, 10.41], [2.09, 4.22, 2.36], [9.93, 8.25, 9.87], [6.83, 2.03, 6.17], [1.2, 7.4, 7.96], [6.43, 7.75, 5.13], [3.6, 8.87, 8.61], [3.71, 7.89, 6.13], [8.95, 6.07, 5.21], [1.45, 10.13, 0.13], [8.75, 3.76, 8.53], [3.79, 6.16, 9.97], [4.25, 2.14, 5.62], [9.64, 4.14, 2.47], [7.24, 0.97, 1.58], [9.25, 0.88, 6.15], [7.2, 3.91, 1.17], [0.79, 2.46, 7.72], [9.91, 3.5, 5.18], [2.61, 6.8, 2.77], [9.55, 10.31, 0.69], [9.0, 2.42, 0.2], [4.38, 3.67, 0.68], [1.95, 1.44, 2.93], [4.8, 2.82, 2.98], [8.08, 8.47, 2.58], [4.55, 0.4, 3.86], [2.32, 3.88, 5.34], [0.91, 10.0, 7.94], [6.31, 7.41, 7.92], [1.08, 6.17, 4.72], [2.11, 3.95, 9.61], [2.57, 9.51, 3.74], [3.54, 5.22, 7.68], [7.55, 2.97, 3.7], [5.15, 6.35, 1.86], [0.91, 1.24, 5.38], [6.36, 4.67, 6.41], [3.63, 8.7, 0.96], [8.82, 6.68, 7.68], [9.9, 0.88, 9.04], [5.56, 10.28, 7.03], [5.69, 9.11, 2.58], [8.06, 6.7, 0.01], [8.45, 9.32, 7.51], [3.83, 0.62, 1.2], [0.59, 8.5, 5.6], [9.68, 1.33, 2.89], [0.21, 9.26, 2.52], [7.23, 0.18, 4.44], [2.98, 0.06, 6.51], [1.5, 6.47, 0.3], [6.33, 4.53, 9.27], [7.14, 1.31, 8.6], [1.14, 2.14, 0.62], [0.54, 5.08, 7.43], [7.24, 9.47, 10.19], [7.13, 5.51, 3.39], [3.69, 1.08, 9.14], [4.85, 2.96, 7.87]], "Sn": [[6.39, 7.36, 3.18], [2.22, 8.85, 6.98], [6.96, 3.2, 7.8], [4.28, 4.27, 9.4], [8.14, 4.73, 10.24], [7.99, 8.05, 9.01], [5.67, 4.47, 2.34], [2.75, 0.78, 4.68], [5.95, 1.78, 4.34], [7.47, 0.15, 6.68], [8.04, 0.67, 10.28], [1.89, 5.85, 8.98], [10.53, 6.69, 6.43], [7.27, 6.46, 6.35], [3.38, 10.12, 10.18], [0.5, 5.15, 1.52], [3.05, 2.49, 1.58], [4.22, 4.18, 6.12], [9.51, 8.21, 1.22], [0.09, 2.83, 9.59], [1.22, 7.97, 3.68], [0.52, 0.49, 1.75]]}}, "density": {"method": "The volume that VASP's r²SCAN+rVV10 gave after the learned potential's quench.", "known_error": "It was 4% from the measured density (root mean square) in 45 oxide glasses and dense films.", "g_per_cm3": 6.13}, "thermal_conductivity": {"method": "Calculated by the harmonic theory of Allen and Feldman, in r²SCAN+rVV10 without spin, by our plane-wave PAW DFT code. That relaxed the cell's atoms again at its volume, to 0.003 eV/Å, and found its force constants by perturbation theory, at 500 eV and Γ. They were interpolated to 4×4×4 wavevectors, with the long-ranged forces of the Born charges. A mode's diffusivity sums its couplings to the others by the heat flux, and we gave that sum's delta function a Gaussian's standard deviation of 1.2 meV, which is four spacings of the lower half of the modes. The modes have Bose–Einstein statistics, and the structure is frozen at every temperature. Anharmonicity, the long free paths of sound waves, any electrons' heat and a film's interfaces are left out.", "known_error": "It usually reads low, and it failed its check on films. For about 55 bulk oxide glasses at room temperature, it gave a median 0.8 of the measured value, and 0.65 to 1.1 for eight in ten. About a quarter of those were measured as diffusivities, which we multiplied by our own heat capacities. For 19 oxide and nitride films the median was 0.8 too, but that range was 0.5 to 1.6, and it predicted the changes between one laboratory's films no better than assuming none. In–Zn and In–Ga–Zn oxides read 0.45 to 0.75, and no oxide of Hf or Zr could be checked. Other temperatures are nearly unchecked, and the cold values can be much lower still, as Si₃N₄'s was at 100 K.", "at_300_k_w_per_m_k": 0.804, "along_x_y_and_z_at_300_k_w_per_m_k": [0.783, 0.775, 0.855], "by_temperature_w_per_m_k": {"100 K": 0.422, "150 K": 0.569, "200 K": 0.674, "250 K": 0.75, "300 K": 0.804, "400 K": 0.872, "500 K": 0.91, "600 K": 0.933}}, "dielectric_response": {"method": "Perturbation theory in r²SCAN+rVV10 by our DFT code, on a shifted 2×2×2 mesh, with the ions' part from the harmonic modes at Γ. One soft mode can dominate that part in a cell.", "known_error": "These weren't themselves checked against measurements. In 356 oxide cells both constants were a median 2% above those of a method in VASP, whose static constant erred by about 25% against measured oxides. That one was 1.6 to 1.8 times too high for five of nine films with much La or Zr, and only 0.4 to 0.6 of the four highest measured constants, those of Nb₂O₅, SrTa₂O₆, LaLuO₃ and a bismuth borate.", "electronic_dielectric_constant": 4.05, "static_dielectric_constant": 13.1, "mean_born_charges_e": {"Ga": 3.07, "O": -2.04, "Sn": 4.08}}, "run_times": ["r²SCAN+rVV10 relaxation, perturbation theory with a field and Allen–Feldman sums in our DFT code (96 atoms): 639 s on 16 vCPUs (AMD EPYC)."]}